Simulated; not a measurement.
{"film": "amorphous In–Sn oxide (In:Sn = 9:1)", "defect": "one added H", "series": "Added H atoms in amorphous In–Sn oxide (In:Sn = 9:1), from site to site", "method": "Plane-wave PAW DFT in our DFT code, at the one k-point (¼, ¼, ¼) and at the film's own fixed lattice. r²SCAN found the structures, with the middle of a smooth cutoff at 330 eV in the searches and then at 540 eV. HSE06, DD-PBE0 and HISS are single points at those structures, at 510 eV. DD-PBE0 has 1/ε∞ = 0.242 of exact exchange, by the film's calculated ε∞, and HISS is a double range-separated hybrid. An even number of electrons was relaxed without spin, and then tested for a lower magnetic state in r²SCAN, but in the hybrids only at saddles with a narrow gap. \"HSE06, relaxed\" is no single point, but has each structure converged again in HSE06. At each charge DFT relaxed starting structures about the site, and for a full shell that stayed there a learned potential proposed more. The lowest form at the site was taken, which needn't be the lowest in the cell. Where hops were searched, it then settled, step by step, into any lower minimum that it reaches with its electrons kept, either over less than 0.2 eV or, if that minimum is no hop away, by a way no higher than its lowest hop. Values are for the settled form unless they say otherwise. H was searched throughout one sphere, of radius 3.5 Å about an O, so its forms lie at different places. At +1 it's a hydroxyl. At −1 it was searched as H⁻ on metal, and separately as a hydroxyl beside two electrons that metals trap within 4.2 Å of the H, and a level takes the lower of those in each method unless it says otherwise. That second search mostly began by drawing two metals together as the O between them made way, or by making room for a lone pair on any Sn, Sb or Ge. It had no learned potential, hops or settling, so how fast its form arises is unknown, and charge 0 wasn't started from it. A hop moves an O or H by over 1.5 Å to another site, or changes what an H is bonded to. It keeps any trapped electrons at every minimum and saddle on its way, and in r²SCAN has a barrier back of at least 0.15 eV. Its barrier is r²SCAN's highest saddle over the start, with no zero-point energy or correction for images. Where it has several, those within 0.1 eV of that one were tested too, and some lower ones, as where its prefactor is large. Its rate adds the waiting time over any of them that lengthens the wait by a quarter or more in some method. An untested one may still be the slowest. A rate is along that one way, and counts no time in any minimum but the start. A hop's end may fall further. A single hop may be undone, so these aren't the activation energies of diffusion. Climbing-image nudged elastic bands (NEBs) ran towards the likeliest neighbouring minima. A saddle was sought at each hump, and any that converged was relaxed down both sides, until saddles, or NEBs with no hump, joined the two ends, or a few rounds had run. The lowest hops found are given, with each sort of end in turn. Rates are from harmonic transition-state theory with quantum modes and no thermal expansion, times Skodje and Truhlar's tunnelling factor for a parabolic barrier. A prefactor is one saddle's rate divided by exp(−barrier/kT), so it includes the zero-point energy, which the barrier leaves out. Every method's rate has r²SCAN's prefactor, in which any other mode within 15 cm⁻¹ of zero counts as 15. The modes are the whole cell's, at the lower cutoff. Structures and charges are r²SCAN's. A metal counts as bonded to O and to H within 2.65 and 2.45 Å for In and 2.6 and 2.35 Å for Sn. A bond to O is broken or made if it passes that by 0.15 Å on both sides. Coordinates are in Å from the O, the vacant site, the H or the middle of two H.", "film's_making": "The film is modelled by 6 cubic and periodic cells of 153 atoms, with no surface and no hydrogen of their own. They're fully oxidised (In at +3, Sn at +4), so no cation dopes them, and they have no carriers. A learned potential cooled each from a melt, at 30 K/ps from 1,900 to 700 K, at no pressure. Its cations began mixed at random, and cells so small can't show whether they would separate. 6 more of this film's cells were dropped for beginning to crystallise. r²SCAN relaxed the cells to zero pressure, though a cube keeps a shear stress, mostly of 1 to 2 GPa, and aged them: it put a vacancy (neutral, and +2) or a proton at each O, or a hydride beside each metal atom, relaxed, undid that and relaxed again, and kept forms that were over 0.04 eV lower with no O–O or metal–metal bond. A wider search can still find lower ones. A sputtered or ALD film isn't made so, and its structure may differ.", "known_errors": "A random sample of defects was repeated, across some tens of amorphous oxides of In or Sn with various other cations. At the same structures, 55 r²SCAN barriers differed in VASP by 0.04 eV (root mean square; 5% of their mean). Against the RPA at the same structures, 227 barriers differed by 14% of their mean in r²SCAN, 8% in HSE06, 7% in DD-PBE0 and 18% in HISS (root mean squares). On average r²SCAN's were 7% lower, and HISS's 7% higher. The following tests are of the same methods in amorphous In–Ga–Zn oxides, and not in this film. At 34 sites r²SCAN's search was repeated with twice the effort and another seed. Of their 50 lowest barriers, 37 stayed within 0.05 eV. The rest moved by a median of 24%, and three several-fold, mostly as the defect began in another form. At the full cutoff and with opposite finite differences, 12 hops' r²SCAN prefactors moved by 0.08 of a decade (root mean square; 20%), but the harmonic approximation itself wasn't tested. Converged again in cells eight times as large, in r²SCAN at the lower cutoff, 61 barriers moved by 0.10 eV (root mean square; 12% of their mean), and most where the defect rearranges the film widely. Nine more had saddles whose filled level lay over r²SCAN's conduction edge or within 0.3 eV of it, and at least four of those ionised. Even with their electrons kept at the defect, the nine fell by 25% on average (17% in HSE06 at those structures), and two by over 75%. ", "lab_check": "Nothing that this method gives for defects in this film has been checked against measurements. Against six measured amorphous oxides with Sn or Mg, HSE06's gaps were on average 31% too narrow, and HISS's and DD-PBE0's 12 and 15% off (root mean squares). What follows is of the same method in oxides of In, Ga and Zn alone. We found no measurement of single hops in a film, or of H⁻'s, so only H⁺'s long-range diffusion was tested. For H⁺ in crystalline In₂O₃, HSE06's diffusivity at 450 °C was 6 times the measured one, within our bar of 30 times, but its activation energy was 44% (0.21 eV) too high, which misses our bar of 25%. In amorphous InGaZnO₄, HSE06's diffusivity (a geometric mean of eight cells) was off from four measured ones by a factor of 12 (from the logarithms' root mean square), within the bar of 30, being about 12 times too low at 100 °C and 19 times too high at 400. Its activation energy was 54% (0.44 eV) over the slope through those four, which misses the bar of 25%, and the other methods' were 46 to 68% over. The search was widened after the first comparison, in which HSE06 had a factor of 14 and 61%. The four are from one study, by way of a later paper's figure, of films rich in H whose ratio we took to be 1:1:1, and don't lie on one line: deuterium's slope up to 200 °C is 0.89 eV, and H's from 300 °C is 1.29. In crystalline ZnO, where we set no bar as measured slopes disagree, HSE06's diffusivity at 300 °C was about 85 times two measured ones, which traps may lower. Models of films' anneals and transistors' drift that were built on like calculations have missed their tests against measurements.", "cell": {"atoms": "In54 Sn6 O93", "side_Å": 12.55, "film's_density_g/cm³": 6.94}, "site": "cell 5, site 123, an O that was chosen at random, apart from its cell's others", "charges": [{"charge": "+1", "start": {"hydrogen_is": "a hydroxyl", "hydrogen": [{"nearest_O_Å": 1.022, "next_O_Å": 1.47, "between_those_O_Å": 2.48, "nearest_O's_metals": "In at 2.18 Å (6 O), In at 2.19 Å (6 O), In at 2.21 Å (6 O)", "Bader_charge_e": 0.61}]}, "search": "18 relaxations at neighbouring places, 36 NEBs and 49 saddles", "hops": [{"hop": "the proton moves to another O", "saddles_on_the_way": 1, "H_moves_Å": [1.41], "film's_change": {"furthest_move": "O by 0.51 Å", "move_over_0.5_Å": "1 O", "bonds_broken": "1 In–O"}, "saddle": {"its_unstable_mode_moves_most": "H", "hydrogen": [{"nearest_O_Å": 1.179, "next_O_Å": 1.28, "between_those_O_Å": 2.41, "nearest_O's_metals": "In at 2.18 Å (6 O), In at 2.18 Å (6 O), In at 2.25 Å (6 O)", "Bader_charge_e": 0.59}], "atoms_within_3.5_Å_of_the_moving_H_xyz": "H 0.00 0.00 0.00; O 0.87 0.11 -0.79; O -0.69 0.31 1.04; In 0.51 2.05 0.14; O -1.03 -1.62 -1.23; In 2.12 -1.18 0.45; In -1.80 0.25 -1.86; In -1.28 -1.68 1.53; O 2.11 0.91 1.49; O -1.54 2.13 -0.81; O 0.77 -2.37 1.52; In -2.49 1.53 1.01; O 1.22 2.61 -1.73; In 1.85 0.67 -2.73; O -3.40 0.16 -0.39; Sn 0.51 -2.37 -2.47; O 2.32 -2.13 -1.44", "imaginary_wavenumber_cm⁻¹": 1034}, "end": {"hydrogen_is": "a hydroxyl", "hydrogen": [{"nearest_O_Å": 0.987, "next_O_Å": 1.78, "between_those_O_Å": 2.66, "nearest_O's_metals": "In at 2.16 Å (5 O), In at 2.21 Å (6 O), In at 2.46 Å (6 O)", "Bader_charge_e": 0.59}]}, "end_over_the_start_eV": {"r²SCAN": 0.56, "HSE06": 0.54, "DD-PBE0": 0.54, "HISS": 0.53, "HSE06, relaxed": 0.53}, "barrier_eV": {"r²SCAN": 0.88, "HSE06": 0.92, "DD-PBE0": 0.92, "HISS": 0.98, "HSE06, relaxed": 0.91}, "barrier's_range_across_methods": {"eV": 0.1, "percent_of_their_mean": 11}, "zero-point_change_eV": -0.11, "rates": {"100 °C": {"prefactor_THz": 760.0, "log10_of_the_rate_per_second": {"r²SCAN": 3.0, "HSE06": 2.5, "DD-PBE0": 2.5, "HISS": 1.7, "HSE06, relaxed": 2.6}, "range_in_decades": 1.3, "H's_rate_over_D's": 4.1}, "250 °C": {"prefactor_THz": 250.0, "log10_of_the_rate_per_second": {"r²SCAN": 5.9, "HSE06": 5.5, "DD-PBE0": 5.5, "HISS": 5.0, "HSE06, relaxed": 5.6}, "range_in_decades": 0.9, "H's_rate_over_D's": 2.5}, "400 °C": {"prefactor_THz": 150.0, "log10_of_the_rate_per_second": {"r²SCAN": 7.6, "HSE06": 7.3, "DD-PBE0": 7.3, "HISS": 6.8, "HSE06, relaxed": 7.3}, "range_in_decades": 0.7, "H's_rate_over_D's": 2.1}}}, {"hop": "the proton moves to another O", "saddles_on_the_way": 1, "H_moves_Å": [2.99], "film's_change": {"furthest_move": "In by 0.24 Å"}, "saddle": {"its_unstable_mode_moves_most": "H", "hydrogen": [{"nearest_O_Å": 1.118, "next_O_Å": 1.28, "between_those_O_Å": 2.39, "nearest_O's_metals": "In at 2.15 Å (6 O), In at 2.22 Å (6 O), In at 2.27 Å (6 O)", "Bader_charge_e": 0.59}], "atoms_within_3.5_Å_of_the_moving_H_xyz": "H 0.00 0.00 0.00; O -0.43 0.98 0.33; O 0.44 -1.19 -0.16; In 0.40 -0.20 2.01; In 0.16 1.69 -1.61; Sn -1.33 -1.44 -1.27; O -1.22 0.21 -2.46; O 2.42 0.47 1.23; O -2.77 -0.62 0.08; O 1.63 0.41 -2.58; In 2.99 0.55 -0.90; O 1.99 2.50 -0.58; O -1.03 -1.46 2.77; O 0.38 1.85 2.78; In -1.32 2.78 1.37; In 2.13 -2.59 0.43; O -1.55 -3.11 -0.11", "imaginary_wavenumber_cm⁻¹": 295}, "end": {"hydrogen_is": "a hydroxyl", "hydrogen": [{"nearest_O_Å": 0.976, "next_O_Å": 1.91, "between_those_O_Å": 2.87, "nearest_O's_metals": "Sn at 2.18 Å (6 O), In at 2.25 Å (6 O), In at 2.43 Å (6 O)", "Bader_charge_e": 0.55}]}, "end_over_the_start_eV": {"r²SCAN": 0.38, "HSE06": 0.41, "DD-PBE0": 0.41, "HISS": 0.45, "HSE06, relaxed": 0.41}, "barrier_eV": {"r²SCAN": 0.98, "HSE06": 1.05, "DD-PBE0": 1.05, "HISS": 1.15, "HSE06, relaxed": 1.06}, "barrier's_range_across_methods": {"eV": 0.16, "percent_of_their_mean": 15}, "zero-point_change_eV": -0.12, "rates": {"100 °C": {"prefactor_THz": 580.0, "log10_of_the_rate_per_second": {"r²SCAN": 1.5, "HSE06": 0.6, "DD-PBE0": 0.6, "HISS": -0.7, "HSE06, relaxed": 0.4}, "range_in_decades": 2.2, "H's_rate_over_D's": 2.2}, "250 °C": {"prefactor_THz": 280.0, "log10_of_the_rate_per_second": {"r²SCAN": 5.0, "HSE06": 4.3, "DD-PBE0": 4.3, "HISS": 3.4, "HSE06, relaxed": 4.2}, "range_in_decades": 1.6, "H's_rate_over_D's": 1.7}, "400 °C": {"prefactor_THz": 190.0, "log10_of_the_rate_per_second": {"r²SCAN": 6.9, "HSE06": 6.4, "DD-PBE0": 6.4, "HISS": 5.7, "HSE06, relaxed": 6.3}, "range_in_decades": 1.2, "H's_rate_over_D's": 1.5}}}, {"hop": "the proton moves to another O", "saddles_on_the_way": 1, "H_moves_Å": [1.84], "film's_change": {"furthest_move": "O by 0.61 Å", "move_over_0.5_Å": "1 O", "bonds_broken": "1 In–O"}, "saddle": {"its_unstable_mode_moves_most": "H", "hydrogen": [{"nearest_O_Å": 1.227, "next_O_Å": 1.24, "between_those_O_Å": 2.47, "nearest_O's_metals": "Sn at 2.16 Å (6 O), In at 2.17 Å (5 O), In at 2.22 Å (6 O)", "Bader_charge_e": 0.59}], "atoms_within_3.5_Å_of_the_moving_H_xyz": "H 0.00 0.00 0.00; O -0.73 0.20 -0.97; O 0.63 -0.28 1.04; In -1.21 0.33 1.89; O 1.09 2.05 -0.75; O -1.49 -1.73 1.03; In 2.31 0.83 0.53; O 0.46 -2.18 -1.16; Sn 0.77 -0.53 -2.34; In -1.88 -1.69 -1.12; In 0.42 -2.59 0.94; O 2.55 -0.25 -1.32; In -1.50 2.13 -1.60; O -0.51 2.49 1.78", "imaginary_wavenumber_cm⁻¹": 981}, "end": {"hydrogen_is": "a hydroxyl", "hydrogen": [{"nearest_O_Å": 1.0, "next_O_Å": 1.72, "between_those_O_Å": 2.7, "nearest_O's_metals": "In at 2.11 Å (6 O), In at 2.19 Å (5 O), In at 2.39 Å (6 O)", "Bader_charge_e": 0.59}]}, "end_over_the_start_eV": {"r²SCAN": 0.95, "HSE06": 0.97, "DD-PBE0": 0.97, "HISS": 1.05, "HSE06, relaxed": 0.96}, "barrier_eV": {"r²SCAN": 1.1, "HSE06": 1.15, "DD-PBE0": 1.15, "HISS": 1.28, "HSE06, relaxed": 1.15}, "barrier's_range_across_methods": {"eV": 0.18, "percent_of_their_mean": 15}, "zero-point_change_eV": -0.11, "rates": {"100 °C": {"prefactor_THz": 720.0, "log10_of_the_rate_per_second": {"r²SCAN": -0.1, "HSE06": -0.7, "DD-PBE0": -0.7, "HISS": -2.5, "HSE06, relaxed": -0.6}, "range_in_decades": 2.4, "H's_rate_over_D's": 2.7}, "250 °C": {"prefactor_THz": 310.0, "log10_of_the_rate_per_second": {"r²SCAN": 3.8, "HSE06": 3.4, "DD-PBE0": 3.4, "HISS": 2.1, "HSE06, relaxed": 3.5}, "range_in_decades": 1.7, "H's_rate_over_D's": 2.1}, "400 °C": {"prefactor_THz": 200.0, "log10_of_the_rate_per_second": {"r²SCAN": 6.0, "HSE06": 5.7, "DD-PBE0": 5.7, "HISS": 4.7, "HSE06, relaxed": 5.7}, "range_in_decades": 1.3, "H's_rate_over_D's": 1.8}}}]}, {"charge": "−1", "start": {"hydrogen_is": "H on metal", "hydrogen": [{"nearest_O_Å": 2.478, "its_metals": "In at 1.85 Å (5 O), In at 1.86 Å (5 O)", "Bader_charge_e": -0.47}]}, "search": "22 relaxations at neighbouring places, 10 NEBs and 21 saddles", "ionising": "It can give electrons to the conduction band, as it becomes a hydroxyl. In r²SCAN the lowest such way found has its top 0.96 eV over the start. That is only an upper bound, and has no rate, since the band lies well over its true edge at this k-point.", "hops": "None with a converged saddle and its electrons trapped all the way was found within about 2.5 eV, which doesn't show that there is none."}], "note_on_the_runs": "A run of rough relaxations has up to four, with the time of all and the steps of the longest.", "run_times": ["rough r²SCAN relaxations of a search, in our DFT code, 11 runs (154 atoms): 159 to 1,568 s each on 4 vCPUs (AMD EPYC, Intel Xeon).", "rough r²SCAN bands, with their saddles and descents, in our DFT code, 46 runs (154 atoms): 177 to 4,161 s each on 4 vCPUs (AMD EPYC, Intel Xeon).", "r²SCAN saddle search and single point, in our DFT code, 4 runs (154 atoms): 191 to 1,942 s each on 8 vCPUs (AMD EPYC, Intel Xeon).", "single points in HSE06, DD-PBE0, HISS, with the search for lower states, in our DFT code, 2 runs (154 atoms): 37 to 39 s each on one H100.", "HSE06 saddle search and single point, in our DFT code (154 atoms): 46 s on one H100.", "r²SCAN relaxation and single point, in our DFT code, 3 runs (154 atoms): 185 to 208 s each on 8 vCPUs (Intel Xeon).", "HSE06 relaxation and single point, in our DFT code, 2 runs (154 atoms): 20 to 23 s each on one H100.", "the whole cell's rough r²SCAN force constants, by finite differences, in our DFT code, 4 runs (154 atoms): 146 to 184 s each on one H100.", "single points in HSE06, DD-PBE0, HISS, with the search for lower states, in our DFT code, 4 runs (154 atoms): 796 to 848 s each on 16 vCPUs (AMD EPYC).", "HSE06 saddle search and single point, in our DFT code, 2 runs (154 atoms): 1,020 to 1,095 s each on 16 vCPUs (AMD EPYC, Intel Xeon).", "HSE06 relaxation and single point, in our DFT code (154 atoms): 447 s on 16 vCPUs (AMD EPYC)."]}